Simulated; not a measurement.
{"formula": "K4UO2(PO4)2", "space_group": "P4_2/nmc", "property": "spin–orbit splittings at the band edges", "method": {"name": "r²SCAN with spin–orbit coupling", "program": "dft", "known_error": "In our tests on 11 semiconductors with no atom heavier than tellurium, r²SCAN's split-off energies were typically 5% under the measured ones (in Carrier and Wei, arXiv:cond-mat/0403409), while its gaps are usually too narrow, and its spin splittings have had only one test against measurement (Sakano et al., arXiv:1205.3005)."}, "notes": ["The bands, and so the gap, were made self-consistent with spin–orbit coupling, with no atom moved.", "The crystal has an inversion, which with time reversal keeps every level twofold, so no band's spins are split.", "Coordinates of k are in the reciprocal axes of the conventional cell.", "The remaining notes are on the crystal's structure and ground state.", "Where empty 5f levels set the gap, that in r²SCAN can be far narrower than a hybrid functional's, and we haven't tested it against measurement.", "With spin–orbit coupling a gap in r²SCAN is usually too narrow, so it needn't be nearer the real one than the gap without."], "values": {"r²SCAN_gap_without_the_coupling_eV": 2.42, "r²SCAN_gap_with_the_coupling_eV": 2.28, "valence_top_at": "Γ", "conduction_bottom_at": "near k = (0.25, 0.25, 0)", "valence_spin_splitting_meV": 0, "valence_spin_splitting_coefficient_α_eV_Å": 0, "conduction_spin_splitting_meV": 0, "conduction_spin_splitting_coefficient_α_eV_Å": 0}, "structure": {"origin_choice": 2, "cell": {"a": 6.901, "c": 11.843}, "sites": [["K", "8g", 0.25, 0.0024, 0.5784], ["U", "2a", 0.75, 0.25, 0.75], ["P", "4d", 0.25, 0.25, 0.331], ["O", "4c", 0.75, 0.25, 0.5961], ["O", "8g", 0.25, 0.0664, 0.902], ["O", "8g", 0.25, 0.075, 0.2457]], "relaxed_in": "r²SCAN", "starting_structure": "a calculated one from the Materials Project"}, "ground_state": {"method": "r²SCAN", "program": "dft", "energy_above_hull_meV_per_atom": 0, "magnetic_order": "none"}, "notes_on_the_results": {"notes": ["Without the coupling, neither edge is a threefold level that lies clear of the other bands, so no split-off energy is given."]}, "run_times": {"this_property": ["r²SCAN+SOC single point with band energies (34 atoms, 16 k-points, with a search for the band edges over many further k-points): 17 min on 16 vCPUs (AMD EPYC)."]}}